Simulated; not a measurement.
{"formula": "Li3Np2TiS6", "space_group": "C2/m", "property": "electric field gradients and quadrupole couplings", "method": {"name": "r²SCAN", "program": "dft", "known_error": "In our tests on 74 crystals, none a known magnet or with a U, 83 quadrupole couplings lay typically 10% from the measured ones, but small ones can be far off, and in four salts with nearly degenerate d orbitals Fe's Mössbauer splittings were mostly 1.6 to 3 times too large."}, "notes": ["The gradients are for atoms at rest. Vzz is the tensor's principal value of largest size. A coupling is the size of eQVzz/h, for the isotope's tabulated quadrupole moment Q (Stone, IAEA, INDC(NDS)-0833, 2021). A site's number counts its element's sites in the structure's order.", "Spin–orbit coupling is left out, which can move the gradients at and beside Np. In our tests it moved some heavy elements' by next to nothing, and Bi's in Bi₂Se₃ by over half.", "The gradients are those of the magnetic state, whose order, uneven filling of the orbitals or slight distortion can give a site a gradient or an asymmetry that the structure's symmetry forbids. Where it makes a site's atoms differ, the largest is given. An NQR line leaves out the hyperfine field of that order, which would split it.", "The remaining notes are on the crystal's structure and ground state.", "A partly filled 5f shell has several states in r²SCAN, and a calculation can end in one that is up to 0.1 eV per atom above the lowest, with another gap and another ranking of the magnetic orders.", "The ground state's moments on neptunium are the spins alone, without the orbital moments that spin–orbit coupling brings. The real moments on neptunium, and their order, may be quite different, or they may vanish.", "r²SCAN puts the filled 5f levels of neptunium too high and the empty ones too low, so the real gap may be much wider than r²SCAN's.", "The ground state's two gaps alone don't show whether spin–orbit coupling has inverted the bands.", "With spin–orbit coupling a gap in r²SCAN is usually too narrow, unless the bands are inverted, so it needn't be nearer the real one than the gap without.", "r²SCAN can choose the wrong magnetic order, or give one to a crystal that really has none."], "caution": "Some of these results are doubtful; see the notes after them.", "structure": {"cell": {"a": 6.738, "b": 11.557, "c": 6.52, "beta": 109.13}, "sites": [["Li", "2a", 0, 0, 0], ["Li", "4g", 0, 0.3482, 0], ["Np", "4h", 0, 0.1719, 0.5], ["Ti", "2d", 0, 0.5, 0.5], ["S", "4i", 0.2727, 0, 0.7384], ["S", "8j", 0.2399, 0.3462, 0.7517]], "relaxed_in": "r²SCAN", "starting_structure": "a calculated one from the Alexandria database"}, "values": {"sites": {"Li1": {"Vzz_1e21_V_per_m2": 0.105, "asymmetry": 0.09, "isotope": "7Li", "quadrupole_coupling_size_MHz": 0.102, "highest_NQR_line_MHz": 0.051}, "Li2": {"Vzz_1e21_V_per_m2": -0.043, "asymmetry": 0.06, "isotope": "7Li", "quadrupole_coupling_size_MHz": 0.042, "highest_NQR_line_MHz": 0.021}, "Np": {"Vzz_1e21_V_per_m2": null}, "Ti": {"Vzz_1e21_V_per_m2": 4.92, "asymmetry": 0.26, "Vzz_axis": "towards a neighbouring S", "isotope": "49Ti", "quadrupole_coupling_size_MHz": 29.4, "highest_NQR_line_MHz": 6.26}, "S1": {"Vzz_1e21_V_per_m2": 2.23, "asymmetry": 0.23, "isotope": "33S", "quadrupole_coupling_size_MHz": 3.74, "highest_NQR_line_MHz": 1.89}, "S2": {"Vzz_1e21_V_per_m2": 3.01, "asymmetry": 0.46, "isotope": "33S", "quadrupole_coupling_size_MHz": 5.06, "highest_NQR_line_MHz": 2.61}}}, "ground_state": {"method": "r²SCAN", "program": "dft", "energy_above_hull_meV_per_atom": 51, "magnetic_order": "antiferromagnetic", "kind_of_order_is_decided_in_this_method": false}, "notes_on_the_results": {"notes": ["In 10²¹ V/m², Vzz comes out as +9.06 (asymmetry 0.81) at Np. That isn't given as a value, since the f shell may be partly filled, and this calculation can't be relied on for which of its orbitals are filled.", "Where the asymmetry is near 1, Vzz's sign and axis say little.", "The remaining notes are on the crystal's structure and ground state.", "The magnetic order is undecided, since the lowest states are too close to rank with confidence.", "The gap depends on the order: in r²SCAN and on the same k-points, another state, with a net moment of 9.0 μB per formula unit, has a gap that is 0.12 eV narrower."]}, "run_times": {"this_property": ["r²SCAN single point with electric field gradients (24 atoms, 96 k-points, spin-polarised): 80 s on 16 vCPUs (Intel Xeon)."]}}